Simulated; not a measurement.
{"formula": "Th2Se5", "space_group": "Pbcn", "property": "the gap's shift by zero-point motion and by warming, and its slope", "method": {"name": "the gap with temperature, starting from the crystal as relaxed in r²SCAN", "program": "VASP 6.6.1; our DFT code; the learned potential PET-MAD; the learned potential PET-OMat", "settings": {"functional": "r2SCAN"}, "run_in": "r²SCAN", "in_general": "Second-order perturbation theory (Allen, Heine and Cardona, non-adiabatic) shifts the ground state's band edges by PBEsol's or r²SCAN's harmonic phonons, corrected for long polar waves. Thermal expansion comes from a learned potential, which relaxes the crystal itself, and its effect from the ground state's method. Anharmonicity, spin–orbit coupling and excitons are omitted. PBE's zero-point shifts mostly lie within 25% of measured ones (Miglio and others, 2020), and slopes are usually too gentle. A run that names no functional takes r²SCAN where the tool allows that for the crystal, and otherwise PBEsol. In our tests on 15 crystals, r²SCAN's zero-point shifts were 40% over measured ones at the median. PBEsol's shifts are ABINIT's or Quantum ESPRESSO 7.5's, with our own pseudopotentials. r²SCAN's are VASP's, from displaced supercells. Our scripts join the sums and work out α, the expansion, supercells' force constants and, outside ABINIT, the longest waves."}, "values": {"zero-point_shift_of_the_gap_with_r²SCAN's_phonons_in_meV": null, "shift_of_the_gap_at_300_K_from_the_static_crystal's_with_r²SCAN's_phonons_in_meV": null, "change_of_the_gap_with_temperature_near_300_K_with_r²SCAN's_phonons_in_meV/K": null, "change_of_the_gap_with_temperature_near_300_K_at_a_fixed_lattice_with_r²SCAN's_phonons_in_meV/K": null, "zero-point_shift_of_the_gap_at_a_fixed_lattice_with_r²SCAN's_phonons_in_meV": null, "shift_of_the_gap_at_300_K_at_a_fixed_lattice_with_r²SCAN's_phonons_in_meV": null, "band_gap_at_300_K_with_r²SCAN's_phonons_in_eV": null, "Fröhlich_coupling_α_of_the_more_strongly_coupled_carrier_with_r²SCAN's_phonons": null}, "structure": {"cell": {"a": 8.029, "b": 10.722, "c": 8.041}, "sites": [["Th", "8d", 0.262, 0.1471, -0.0129], ["Se", "4c", 0, 0.7496, 0.25], ["Se", "8d", 0.11, 0.1021, 0.3596], ["Se", "8d", 0.1325, 0.3927, 0.1162]], "relaxed_in": "r²SCAN", "starting_structure": "a measured one from the Crystallography Open Database"}, "notes_on_the_results": {"notes": ["The gap with temperature, by the non-adiabatic theory of Allen, Heine and Cardona in VASP, with r²SCAN's electrons and harmonic phonons in the ground state's own cell: not settled. The phonons were calculated in one supercell, of 56 atoms and with one wave vector for its electrons, and interpolated to a mesh of 10×8×10, with a correction for longer polar waves. Halving that mesh moves the shifts at 0 and 300 K by 112 and 250 meV, and the slope by 0.59 meV/K, which is too much to trust them. What was calculated follows, but may be far off, and counts as no value. Between the ground state's band edges this calculation has a gap of 1.06 eV.", "At a fixed lattice, zero-point motion moves the valence edge (at a point near k = (0.43, 0.49, 0.08)) by +28 meV and the conduction edge (at a point near k = (0.43, 0, 0.08)) by −68, and so the gap by −97. At 300 K these are +54, −179 and −233 meV.", "For comparison, the long-range field of polar phonons alone would bind a hole by 13 meV (α = 0.67, with ⟨√m⟩² = 0.48 electron masses), and an electron by 13 meV (α = 0.69, with ⟨√m⟩² = 0.52 electron masses). That is Fröhlich's αħω, with ε∞ = 18.4, ε₀ = 48.0 and a mean polar phonon of 19 meV. The Born charges and ε∞ are by perturbation theory in our DFT code, with r²SCAN.", "The phonons' mean energy is 16 meV. The atoms' root mean square displacements along one axis at 0 and 300 K are, in pm: Se 4.2 and 9.6; Th 3.2 and 9.1.", "The thermal expansion is by the quasi-harmonic approximation to first order, in the learned potential PET-MAD, on a structure that the potential relaxed and DFT didn't. Put on the ground state's own cell, it changes the volume by +0.28% at 0 K and +1.03% at 300 K, by which temperature it has changed a by +0.46%, b by +0.38% and c by +0.18%. In r²SCAN that moves the gap by +3 and +20 meV, with a slope of +0.063 meV/K near 300 K. A second learned potential, PET-OMat, gives its own expansion, likewise of a structure that it relaxed, by which the gap in r²SCAN moves by +19 and +63 meV, with a slope of +0.192 meV/K. The two potentials differ too much for either to be trusted.", "At a fixed lattice, the gap changes by −0.574 meV/K near 300 K. With the expansion's +3 and +20 meV, its shifts at 0 and 300 K would be −94 and −213 meV, with a slope of −0.511 meV/K, but those totals count as no value. None of these shifts is settled.", "The phonons were calculated in one supercell, of 56 atoms and with one wave vector for its electrons, and interpolated to a mesh of 10×8×10, with a correction for longer polar waves. Halving that mesh moves the shifts at 0 and 300 K by 112 and 250 meV, and the slope by 0.59 meV/K, which is too much to trust them. The valence edge's shift was taken 0.07 Å⁻¹ from it, at the nearest point that the sums' meshes hold, which makes it less sure. The conduction edge's shift was taken 0.07 Å⁻¹ from it, at the nearest point that the sums' meshes hold, which makes it less sure. r²SCAN puts the empty f bands of Th too low, so its conduction edge may have more f character than the real one, and shift differently. Spin–orbit coupling is left out, which with Th can change an edge and its shift."]}, "run_times": {"this_calculation": ["Our DFT code, r²SCAN single point (28 atoms, 36 k-points): 24 s on 4 vCPUs (AMD EPYC).", "Our DFT code, r²SCAN single point, 7 runs (28 atoms, 72 k-points): 17 to 27 s each on 16 vCPUs, summing to 2.5 min.", "Our DFT code, r²SCAN DFPT permittivity and Born charges with their ground state (28 atoms, 36 k-points, 800-point k-mesh for the field's response in a reduced basis): 13 min on 32 vCPUs (AMD EPYC).", "The learned potential PET-MAD, relaxation, and quasi-harmonic phonons in supercells (28-atom unit cell): 9.2 min on 4 vCPUs (AMD EPYC).", "Our DFT code, r²SCAN single point with band energies, 7 runs (28 atoms, 3×3×3 k-mesh, bands at 45 k-points): 29 to 46 s each on 16 vCPUs, summing to 4.3 min.", "Our DFT code, r²SCAN single point with band energies, 2 runs (28 atoms, 3×3×3 k-mesh, bands at 1 k-point): 15 to 16 s each on 4 vCPUs (AMD EPYC).", "The learned potential PET-OMat, relaxation, and quasi-harmonic phonons in supercells (28-atom unit cell): 5.5 min on 4 vCPUs (AMD EPYC)."]}}